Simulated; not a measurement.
{"property": "adsorption energy", "adsorbate": "W(CO)6", "adsorbate_name": "hexacarbonyltungsten", "adsorbate_formula": "C6O6W", "surface": "bare wurtzite ZnO(10-10)", "series": ["Adsorption of compounds of W on bare wurtzite ZnO(10-10), changing the ligands", "Adsorption of W(CO)6 on the bare nonpolar faces of hexagonal semiconductors, changing the compound", "Adsorption of W(CO)6 on bare oxides, changing the oxide", "Adsorption of W(CO)6 on wurtzite ZnO(10-10), changing how the surface is ended"], "definition": "The energy of the slab with one adsorbate, less those of the relaxed clean slab and the free adsorbate, so that a negative one means binding. It has no zero-point, thermal or spin–orbit term.", "method": "Plane-wave PAW DFT, with a dipole correction and Gaussian smearing of 0.01 eV, extrapolated to none. r²SCAN+rVV10 relaxed the slabs at a cutoff of 570 eV with the Γ point. rev-vdW-DF2, RPBE-D3, HSE06-D3 and ωB97M-V are self-consistent single points on those structures, at 510 eV (570 for ωB97M-V). D3 is the dftd3 library's, with zero damping for RPBE and Becke–Johnson damping for HSE06. The free adsorbate is in a box, at Γ, relaxed from a conformer that the learned potential OrbMol chose. The DFT code's cutoffs are the middle of a smooth edge, and its single points have its search for lower electronic states. The slab's runs have no spin, and that with the adsorbate was tested for a magnetic state.", "slab": "The slab was cut from the bulk crystal, with 4 bilayers, of which the lowest 2 are held. Its back is bare and relaxed. Its cell has 64 Zn and 64 O, and one adsorbate on one side, which is 0.75 per nm².", "search": "The learned potential PET-MAD with D3 and another learned potential proposed poses from 240 starts and 64 further moves. DFT took a few steps in 10 trials, and went on to relax 3. The search was for the whole molecule, and didn't look for its reactions, whose products may lie much lower. Starts were put in contact, so a barrier may lie between the gas and a structure here.", "known_errors": "Against 25 measured energies of small molecules on bare MgO, TiO₂ and ZnO, r²SCAN+rVV10 passed our check. It missed them by 0.12 eV on average (20% of their mean), always binding too strongly, and changes between like cases by 0.08 eV (23%). The other methods' errors in the energies were 9% in rev-vdW-DF2, 17% in RPBE-D3, 24% in HSE06-D3 and 19% in ωB97M-V. None of those adsorbates had W, so this case counts as unchecked. In 76 adsorptions of molecules on silicon and, less often, its oxide and nitride, mostly weak ones, the mean differences from our values corrected to CCSD(T) were 8% (0.05 eV) for r²SCAN+rVV10, 10% for rev-vdW-DF2, 12% for ωB97M-V, 15% for RPBE-D3 and 17% for HSE06-D3. In 70 random cases, two searches that were at least as thorough as this one differed by over 0.05 eV in five (by up to 1.2 eV, or about 50%), and in a sixth only one of them found a minimum with the molecule whole. So a lower structure is missed in a few per cent or more. In 25 cases, 1.3 to 2 times the area moved the energy by 0.02 eV on average (1%), and 0.19 at most. In 27 cases on nine crystalline faces, a slab half as thick again moved it by 0.01 eV on average (1%) and 0.08 at most, but on rutile TiO₂(110) the thickness moved it by up to 0.3 eV (12%).", "adsorption_energy_eV": {"r²SCAN+rVV10": -1.55, "rev-vdW-DF2": -1.1, "RPBE-D3": -0.92, "HSE06-D3": -1.56, "ωB97M-V": -1.52}, "agreement": "The 5 functionals agree on the sign. They span 0.64 eV, or 41% of r²SCAN+rVV10's value.", "log10_of_the_desorption_rate_per_s": {"about": "Only an estimate, which takes the binding energy for the barrier. Its prefactor of 1e16 per second is assumed, and could be off by two or three powers of ten. Each 0.1 eV of error in the energy is about another, and r²SCAN+rVV10 mostly binds too strongly, so the true rate is probably higher, and may lie outside the range. A reaction may come first.", "150 °C": {"r²SCAN+rVV10": -2, "range_over_the_functionals": [-3, 5]}, "300 °C": {"r²SCAN+rVV10": 2, "range_over_the_functionals": [2, 8]}}, "in_r²SCAN+rVV10": {"geometry": {"about": "A bond here is a distance within 0.4 Å of the sum of two covalent radii, or 0.3 Å with H.", "binding": "1 of its C is bonded to 1 O of the surface; its W is bonded to 1 Zn of the surface; 1 of its O is bonded to 1 Zn of the surface.", "bonds_to_the_surface": {"adsorbate C (which had bonds to 1 O and 1 W) to surface O (which had bonds to 3 Zn)": {"ang": [1.37], "bond_index_ICOBI": [1.09]}, "adsorbate W (which had bonds to 6 C) to surface Zn (which had bonds to 3 O)": {"ang": [2.87], "bond_index_ICOBI": [0.12]}, "adsorbate O (which had bonds to 1 C) to surface Zn (which had bonds to 3 O)": {"ang": [2.05], "bond_index_ICOBI": [0.18]}}, "height_of_its_lowest_C_over_the_outermost_O_ang": 1.24, "its_most_changed_bonds_free_and_adsorbed_ang": {"W–C": [[2.048, 2.243], [2.048, 2.004], [2.048, 2.004], [2.048, 2.077]], "C–O": [[1.142, 1.242], [1.142, 1.165], [1.142, 1.165], [1.142, 1.136]]}, "angles_free_and_adsorbed_deg": {"at its bonded C": [[179.9], [126.7]]}, "largest_move_in_the_slab_but_for_H_ang": {"Zn": 0.44}, "shortest_distance_to_its_periodic_images_ang": 6.55}, "parts_of_the_energy_eV": {"straining_the_slab": 1.39, "straining_the_adsorbate": 1.71, "joining_the_two_in_those_shapes": -4.65}, "rVV10's_term_within_the_whole_eV": -0.62, "bader_charges_e": {"net_on_the_adsorbate's_atoms": -0.04, "at_its_closest_bonds_before_and_after": {"adsorbate C (which had bonds to 1 O and 1 W)": [0.9, 1.22], "surface O (which had bonds to 3 Zn)": [-1.24, -1.26], "adsorbate W (which had bonds to 6 C)": [1.63, 1.59], "adsorbate O (which had bonds to 1 C)": [-1.17, -1.25]}}, "dipole_of_the_free_adsorbate_debye": 0.0, "shift_of_the_vacuum_level_on_adsorption_eV": -0.14, "other_relaxed_structures": [{"binding": "1 of its C is bonded to 1 O of the surface; 3 of its O are each bonded to 1 Zn of the surface.", "closest_bonds": ["adsorbate C (which had bonds to 1 O and 1 W) to surface O (which had bonds to 3 Zn), 1.35 Å", "adsorbate O (which had bonds to 1 C) to surface Zn (which had bonds to 3 O), 1.97 Å"], "energy_from_the_same_zero_eV": -1.33}, {"binding": "Its O is near enough to the surface's Zn for a long or partial bond.", "closest_bonds": ["adsorbate O (which had bonds to 1 C) to surface Zn (which had bonds to 3 O), 2.41 Å"], "energy_from_the_same_zero_eV": -0.95}], "structure": {"about": "In Å, from the slab's nearest atom, with z along the outward normal.", "cell_ang": [[12.903, 0.0, 0.0], [0.0, 10.392, 0.0], [0.0, 0.0, 30.0]], "adsorbate": ["W 0.00 -1.19 2.86", "C 1.44 0.07 3.67", "O 2.22 0.79 4.08", "C 1.58 -2.23 2.21", "O 2.59 -2.75 1.94", "C 0.00 0.42 1.30", "O 0.00 1.65 1.50", "C 0.00 -2.40 4.49", "O 0.00 -3.08 5.41", "C -1.43 0.07 3.67", "O -2.22 0.79 4.08", "C -1.58 -2.23 2.21", "O -2.59 -2.74 1.94"], "nearest_atoms_of_the_slab": ["O 0.00 0.00 0.00", "Zn 0.00 3.10 0.05", "Zn 3.21 -2.02 -0.16", "Zn -3.21 -2.02 -0.16", "Zn 0.00 -2.07 0.13", "Zn -1.79 0.56 -0.93", "Zn 1.79 0.56 -0.93", "O 1.54 -2.70 -0.85", "O -1.54 -2.70 -0.85", "O -1.63 2.48 -0.92", "O 1.62 2.48 -0.92", "O 3.21 -5.26 0.05", "O -3.21 -5.26 0.05", "O -3.20 -0.16 0.08", "O 3.20 -0.16 0.08", "Zn 1.56 -4.71 -0.74", "Zn -1.56 -4.71 -0.74", "O 4.84 -2.73 -0.88", "O -4.84 -2.73 -0.88", "O 0.00 4.98 0.08"]}}, "orbital_levels_from_the_vacuum_eV": {"about": "A thin slab's edges differ from a thick crystal's, and may be those of either face. An empty level within 1.2 eV of the vacuum is left out.", "r²SCAN+rVV10": {"clean_slab_over_the_whole_zone": {"highest_filled": -5.9, "lowest_empty": -4.64}, "free_adsorbate": {"highest_filled": -6.6, "lowest_empty": -2.74}, "with_the_adsorbate_on_the_mesh": {"highest_filled": -5.77, "lowest_empty": -4.45, "shares_of_those_on_the_adsorbate": [0.0, 0.01]}}, "HSE06": {"clean_slab_over_the_whole_zone": {"highest_filled": -6.7, "lowest_empty": -4.16}, "free_adsorbate": {"highest_filled": -6.92, "lowest_empty": -2.38}, "with_the_adsorbate_on_the_mesh": {"highest_filled": -6.62, "lowest_empty": -4.0, "shares_of_those_on_the_adsorbate": [0.0, 0.01]}}}, "runs_below": "They are those on the slab with its adsorbate, and any that ran out of memory. The references' had like inputs, and are left out with their warnings. The first steps were stopped after six on purpose, which the DFT code can call a failure.", "run_times": ["relaxations with a learned potential, and not DFT (141 atoms): 25 s on one shared H100.", "search for poses with the learned potential PET-MAD-S 1.6.0 and D3 (141 atoms): 1,697 s on 16 vCPUs (AMD EPYC).", "r²SCAN+rVV10 first steps from several poses in the DFT code, 3 runs (141 atoms): 188 to 912 s each on 8 vCPUs (AMD EPYC, Intel Xeon).", "r²SCAN+rVV10 relaxation, 3 runs (141 atoms): 39 to 216 s each on 8 vCPUs (AMD EPYC, Intel Xeon).", "r²SCAN+rVV10 single point, 3 runs (141 atoms): 220 to 342 s each on 8 vCPUs (AMD EPYC).", "rev-vdW-DF2 and RPBE single points (141 atoms): 128 s on 8 vCPUs (Intel Xeon).", "HSE06 single point (141 atoms): 436 s on 8 vCPUs (AMD EPYC).", "ωB97M-V single point (141 atoms): 3,139 s on 8 vCPUs (Intel Xeon)."]}